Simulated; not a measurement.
{"formula": "Y3SbTe2", "space_group": "Immm", "property": "orbital make-up of the electronic states", "method": {"name": "r²SCAN+rVV10, with Löwdin's projections of the states", "program": "our DFT code", "known_error": "In our tests on 61 crystals, our DFT code and VASP agreed within 0.05 eV on a centre and 1 point on a share nine times in ten, but another choice of orbitals often changes a share by 10 to 60% of itself, and typically moves a centre by 0.1 eV, or by 0.3 for an early metal's d and 0.7 for a metal's p."}, "notes": ["Our DFT code projects the states on free atoms' orbitals, made orthogonal by Löwdin's method, and our own script averages over energy, so counts and shares are approximate.", "A shell's centre is the mean energy of the middle 80% of its filled states, over all its element's atoms, and its marks are the means around their 10% and 90% points. Its count includes its share of the bonds, so a formally empty shell has one too.", "Energies are from the Fermi level, and states are counted down to −17 eV. A shell may have gaps between its marks, so its centre is a mean and needn't be a level. Weight in a distant band can pull a mark far out, and the centre too.", "Densities of states are of both spins, and are converged to about 5%, except beside narrow peaks and in dips. Those at the Fermi level are averaged over about 0.1 eV, so beside a steep edge they take in its tail.", "The rest of the states lies in shells that aren't named, such as most elements' outer s, or in no orbital, as between the atoms. Most metals' empty p shells aren't projected on, so their neighbours' counts and shares take in part of that weight.", "The d shell of Y is wide enough to take in part of the neighbours' states, so its weight in the filled states and at the Fermi level can be too high.", "These states are calculated without spin–orbit coupling, which would split Sb 5p and Te 5p."], "structure": {"cell": {"a": 4.353, "b": 6.149, "c": 13.082}, "sites": [["Y", "2a", 0, 0, 0], ["Y", "4i", 0, 0, 0.3407], ["Sb", "2d", 0.5, 0, 0.5], ["Te", "4j", 0.5, 0, 0.1691]], "relaxed_in": "r²SCAN+rVV10", "starting_structure": "a calculated one from the Alexandria database"}, "values": {"filled_shells": {"Y 4d": {"electrons_per_atom": 2.2, "centre_eV": null, "lower_mark_eV": null, "upper_mark_eV": -0.3}, "Sb 5s": {"electrons_per_atom": 1.5, "centre_eV": -10.17, "lower_mark_eV": -10.4, "upper_mark_eV": -9.4}, "Sb 5p": {"electrons_per_atom": 3.9, "centre_eV": -3.21, "lower_mark_eV": -4.9, "upper_mark_eV": -2.5}, "Te 5s": {"electrons_per_atom": 1.6, "centre_eV": -12.88, "lower_mark_eV": -13.2, "upper_mark_eV": -12.6}, "Te 5p": {"electrons_per_atom": 4.5, "centre_eV": -4.58, "lower_mark_eV": -5.7, "upper_mark_eV": -3.3}}, "states_at_the_fermi_level_per_eV_per_atom": 0.47, "mean_states_per_eV_per_atom_in_ranges_from_the_fermi_level": {"−1.5 to 0 eV": 0.22, "−0.3 to 0 eV": 0.4, "0 to 0.3 eV": 0.52, "0 to 1.5 eV": 0.81}, "shares_at_the_fermi_level_percent": {"Y 4d": 84, "Te 5p": 5, "Sb 5p": 3, "the rest": 7}, "states_at_the_fermi_level_per_eV_per_atom_of_its_element": {"Y 4d": 0.79, "Sb 5s": 0.005, "Sb 5p": 0.083, "Te 5s": 0.007, "Te 5p": 0.076}}, "ground_state": {"method": "r²SCAN+rVV10", "program": "our DFT code", "energy_above_hull_meV_per_atom": 5, "magnetic_order": "none"}, "notes_on_the_results": {"notes": ["Part of Y 4d lies far down, among the s bands, which pull its lower mark down to −8.8 eV, and can pull its centre too, which comes out at −3.38 eV, so neither is given as a value.", "Within 1.5 eV of the Fermi level the density of states, per eV and atom and averaged over about 0.1 eV, is highest (1.36) at the upper end of that range. Within 1.5 eV of the Fermi level it is lowest (0.037) at the lower end of that range."]}, "run_times": {"this_property": ["Our DFT code, r²SCAN+rVV10 single point with density of states (6 atoms, 9×9×9 k-mesh, 16×16×16 k-mesh for the density of states): 35 s on 16 vCPUs (AMD EPYC)."]}}